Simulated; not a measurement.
{"formula": "Ca5(BO3)3F", "space_group": "Cm", "property": "an insulator's gap by self-consistent GW, with excitons in the screening", "method": {"name": "QSGW with the vertex, starting from the crystal as relaxed in r²SCAN", "program": "VASP 6.6.1; our DFT code", "as_run": ["QSGW with the vertex, by VASP on top of our DFT code's G₀W₀, on the structure that r²SCAN relaxed in our DFT code, without spin–orbit coupling or phonons. Starting from HSE06, the levels and orbitals are iterated in both G and the screening, first plainly and then with the attraction between electrons and holes in the screening."], "by_quantity": ["band gap, least direct gap: QSGW with the vertex"], "in_general": "Quasiparticle self-consistent GW, with a vertex that adds the attraction between electrons and holes to its screening, and so removes most of plain QSGW's excess. A like method missed measured gaps by 0.3 eV on average over 101 crystals (Großmann and colleagues, 2025). Spin–orbit coupling and phonons, which both narrow gaps, are left out. Our DFT code calculates the first step and VASP the further cycles. Our own scripts extrapolate the first step in plane waves and k-points, add the cycles' change, corrected for their coarse mesh, and interpolate onto denser bands.", "caveats": ["The vertex's step is from 6 k-points, with 55 filled bands and 30 empty ones. The numerical error is about ±0.53 eV, its largest part from the vertex's bands and cycles."]}, "notes": ["QSGW with the vertex, by VASP on top of our DFT code's G₀W₀, on the structure that r²SCAN relaxed in our DFT code, without spin–orbit coupling or phonons. Starting from HSE06, the levels and orbitals are iterated in both G and the screening, first plainly and then with the attraction between electrons and holes in the screening.", "The attraction between electrons and holes makes the electrons screen more strongly, and that is what narrows the gap."], "values": {"band_gap_by_QSGW_with_the_vertex_in_eV": 8.62, "least_direct_gap_by_QSGW_with_the_vertex_in_eV": 8.62}, "structure": {"cell": {"a": 8.122, "b": 16.041, "c": 3.534, "beta": 100.77}, "sites": [["Ca", "2a", 0, 0, 0], ["Ca", "4b", 0.112, 0.3824, 0.2933], ["Ca", "4b", 0.235, 0.1783, 0.6357], ["B", "2a", 0.3542, 0, 0.6758], ["B", "4b", 0.4194, 0.304, 0.0495], ["O", "2a", 0.1822, 0, 0.5869], ["O", "4b", 0.0569, 0.1453, 0.06], ["O", "4b", 0.2639, 0.3272, 0.8476], ["O", "4b", 0.4321, 0.2282, 0.2368], ["O", "4b", 0.4413, 0.0742, 0.7212], ["F", "2a", 0.7952, 0, 0.3928]], "relaxed_in": "r²SCAN", "starting_structure": "a measured one from the Crystallography Open Database"}, "notes_on_the_results": {"notes": ["Band gap by QSGW with the vertex: 8.62 eV, direct, at Γ. Other k-points, in another valley or along a flat band, lie so near an edge in energy that whether the gap is direct is too close to tell. Taken at face value, the valence band is 0.03 eV lower at a point near k = (0.33, 0, −0.2) than at Γ. Here k is in the reciprocal axes of the conventional cell.", "Between the two edge states HSE06 gives a gap of 6.04 eV, one step of GW from it gives 7.79, QSGW gives 9.04 and QSGW with the vertex gives 8.62."], "on_the_method": {"uncertainty_of_the_calculation": {"band gap": "0.53 eV"}}}, "run_times": {"this_calculation": ["Our DFT code, G₀W₀@HSE06 quasiparticle energies with their ground state, 2 runs (18 atoms, 574 bands, 100 eV screening cutoff): 28 s (16 k-points) and 63 s (24 k-points) on 16 vCPUs (AMD EPYC).", "Our DFT code, G₀W₀@r²SCAN quasiparticle energies with their ground state, 3 runs (18 atoms, 3 k-points): from 8 s (574 bands, 100 eV screening cutoff) to 39 s (1,148 bands, 165 eV screening cutoff) on 4 vCPUs (AMD EPYC), summing to 65 s.", "Our DFT code, G₀W₀@r²SCAN quasiparticle energies with their ground state (18 atoms, 3 k-points, 2,213 bands, 260 eV screening cutoff): 49 s on 16 vCPUs (AMD EPYC).", "Our DFT code, r²SCAN single point with band energies, 2 runs (18 atoms, 48 k-points): 13 s (bands at 10 k-points) and 16 s (bands at 2 k-points) on 4 vCPUs."]}}